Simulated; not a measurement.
{"formula": "C14H12B2F8N2O2", "space_group": "P2_1/c", "property": "electric field gradients and quadrupole couplings", "method": {"name": "r²SCAN+rVV10", "program": "dft", "known_error": "In our tests on 74 crystals, 83 quadrupole couplings of various elements lay typically 10% from the measured ones, and within 25% four times in five, though small ones can be far off."}, "notes": ["The gradients are for atoms at rest. Vzz is the tensor's principal value of largest size. A coupling is the size of eQVzz/h, for the isotope's tabulated quadrupole moment Q (Stone, IAEA, INDC(NDS)-0833, 2021). A site's number counts its element's sites in the structure's order.", "Our tests had no ²H, and no ¹⁴N in a molecule. Where water or a CH₃, NH₃ or NH₄ group turns, a measured coupling is an average, and can be far smaller.", "The remaining notes are on the crystal's structure and ground state.", "In a crystal of molecules, the gap in r²SCAN+rVV10 was typically 35 to 45% narrower than by G₀W₀ in our tests."], "caution": "Some of these results are doubtful; see the notes after them.", "values": {"sites": {"C1": {"Vzz_1e21_V_per_m2": 4.49, "asymmetry": 0.09}, "C2": {"Vzz_1e21_V_per_m2": 2.43, "asymmetry": 0.21}, "C3": {"Vzz_1e21_V_per_m2": 3.65, "asymmetry": 0.25}, "C4": {"Vzz_1e21_V_per_m2": -3.83, "asymmetry": 0.8}, "C5": {"Vzz_1e21_V_per_m2": 3.49, "asymmetry": 0.26}, "C6": {"Vzz_1e21_V_per_m2": -3.97, "asymmetry": 0.73}, "C7": {"Vzz_1e21_V_per_m2": 4.58, "asymmetry": 0.11}, "H1": {"Vzz_1e21_V_per_m2": 2.6, "asymmetry": 0.09, "isotope": "2H", "quadrupole_coupling_size_MHz": 0.179, "highest_NQR_line_MHz": 0.138}, "H2": {"Vzz_1e21_V_per_m2": 2.84, "asymmetry": 0.03, "isotope": "2H", "quadrupole_coupling_size_MHz": 0.196, "highest_NQR_line_MHz": 0.149}, "H3": {"Vzz_1e21_V_per_m2": 2.79, "asymmetry": 0.1, "isotope": "2H", "quadrupole_coupling_size_MHz": 0.192, "highest_NQR_line_MHz": 0.149}, "H4": {"Vzz_1e21_V_per_m2": 2.61, "asymmetry": 0.07, "isotope": "2H", "quadrupole_coupling_size_MHz": 0.181, "highest_NQR_line_MHz": 0.139}, "H5": {"Vzz_1e21_V_per_m2": 2.72, "asymmetry": 0.1, "isotope": "2H", "quadrupole_coupling_size_MHz": 0.188, "highest_NQR_line_MHz": 0.146}, "H6": {"Vzz_1e21_V_per_m2": 2.68, "asymmetry": 0.1, "isotope": "2H", "quadrupole_coupling_size_MHz": 0.185, "highest_NQR_line_MHz": 0.144}, "B": {"Vzz_1e21_V_per_m2": -0.068, "asymmetry": 0.85, "Vzz_axis": "along c", "isotope": "11B", "quadrupole_coupling_size_MHz": 0.067, "highest_NQR_line_MHz": 0.037}, "O": {"Vzz_1e21_V_per_m2": -18.7, "asymmetry": 0.36, "isotope": "17O", "quadrupole_coupling_size_MHz": 11.6, "highest_NQR_line_MHz": 3.4}, "N": {"Vzz_1e21_V_per_m2": -1.16, "asymmetry": 0.46, "isotope": "14N", "quadrupole_coupling_size_MHz": 0.571, "highest_NQR_line_MHz": 0.493}, "F1": {"Vzz_1e21_V_per_m2": 13.9, "asymmetry": 0.06}, "F2": {"Vzz_1e21_V_per_m2": 14.0, "asymmetry": 0.04}, "F3": {"Vzz_1e21_V_per_m2": 14.5, "asymmetry": 0.06}, "F4": {"Vzz_1e21_V_per_m2": 14.2, "asymmetry": 0.03}}}, "structure": {"cell": {"a": 7.854, "b": 7.607, "c": 12.962, "beta": 100.28}, "sites": [["C", "4e", 0.0059, 0.1627, 0.0621], ["C", "4e", 0.0807, 0.6574, 0.5487], ["C", "4e", 0.0858, 0.5037, 0.6081], ["C", "4e", 0.1598, 0.6924, 0.0941], ["C", "4e", 0.1691, 0.5054, 0.7117], ["C", "4e", 0.2442, 0.6589, 0.7539], ["C", "4e", 0.3197, 0.5324, 0.2425], ["H", "4e", 0.1635, 0.5709, 0.051], ["H", "4e", 0.1773, 0.1106, 0.2604], ["H", "4e", 0.2212, 0.0468, 0.7696], ["H", "4e", 0.3117, 0.6685, 0.834], ["H", "4e", 0.4189, 0.5678, 0.3088], ["H", "4e", 0.3739, 0.4614, 0.1831], ["B", "4e", 0.368, 0.2372, 0.4596], ["O", "4e", 0.0123, 0.2041, 0.6147], ["N", "4e", 0.2379, 0.6943, 0.195], ["F", "4e", 0.2324, 0.1134, 0.4438], ["F", "4e", 0.2971, 0.0946, 0.9667], ["F", "4e", 0.481, 0.1987, 0.5529], ["F", "4e", 0.4545, 0.2315, 0.3742]], "relaxed_in": "r²SCAN+rVV10", "starting_structure": "a measured one from the Crystallography Open Database"}, "ground_state": {"method": "r²SCAN+rVV10", "program": "dft", "energy_above_hull_meV_per_atom": 220, "magnetic_order": "none"}, "notes_on_the_results": {"notes": ["By Löwdin's projections, B's p orbital along the axis of Vzz holds 0.51 electrons, and the two across it 0.51 each on average. These counts move charge from anions to cations, so they compare only between sites with like neighbours, and to about 0.03 electron. In our tests an imbalance of under 0.2 electron followed the gradient poorly.", "Where the asymmetry is near 1, Vzz's sign and axis say little.", "The remaining notes are on the crystal's structure and ground state.", "The crystal's relaxation moved far from the starting structure.", "Its volume ends 8% smaller than in the measured structure from which it began. The calculation leaves out thermal and zero-point expansion."]}, "run_times": {"this_property": ["r²SCAN+rVV10 single point with electric field gradients (80 atoms, 60 k-points): 33 s on 16 vCPUs (Intel Xeon).", "r²SCAN+rVV10 single point (80 atoms, 60 k-points): 51 s on 16 vCPUs (Intel Xeon).", "Together these used 22 vCPU-minutes."]}}